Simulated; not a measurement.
{"formula": "C14H20CuN4O12Zn", "space_group": "P-1", "property": "magnetic ground state among collinear orders", "method": {"name": "r²SCAN+rVV10", "program": "dft", "known_error": "On insulators without a U in our tests, it told rightly whether a magnet has a net moment or is an antiferromagnet in 124 of 135, missed measured ordered moments by 0.4 μB on average, and gave an order to 9 of 22 that really have none. Its competing phases and elements may have used one too. Put on one zero, their energies agreed within 0.13 meV per atom in nine of ten, but about one magnetic run in fifty ended in another state."}, "notes": ["The moments are spins alone, and a site's is that within a sphere whose radius is about 0.4 of its atom's shortest bond.", "A label such as N1 counts that element's sites, in the structure's order.", "r²SCAN binds monovalent Cu in oxides too weakly against divalent Cu and the metal, by about 0.1 eV for each Cu atom in our test against measurement. So it makes Cu₂O unstable against CuO and Cu, though the real one is stable.", "Without a U, the gap in r²SCAN+rVV10 of a compound with moments on an open d shell can be several times too narrow."], "caution": "Some of these results are doubtful; see the notes after them.", "values": {"magnetic_order": "ferromagnetic", "kind_of_order_is_decided_in_this_method": false, "net_moment_μB_per_formula_unit": 1.0, "magnetisation_T": 0.025, "site_moments_μB": {"N1": 0.03, "N2": 0.03, "Cu": 0.64}}, "structure": {"cell": {"a": 7.045, "b": 8.315, "c": 9.229, "alpha": 102.93, "beta": 105.85, "gamma": 108.4}, "sites": [["N", "2i", -0.005, 0.7505, 0.9555], ["N", "2i", 0.3148, 0.1204, 0.0401], ["H", "2i", -0.0056, 0.7068, 0.8427], ["H", "2i", 0.1284, 0.7522, 0.0353], ["H", "2i", 0.179, 0.3493, 0.9107], ["H", "2i", 0.2464, 0.5116, 0.099], ["H", "2i", 0.2698, 0.3685, 0.4343], ["H", "2i", 0.3233, 0.5516, 0.4033], ["H", "2i", 0.3333, 0.0908, 0.933], ["H", "2i", 0.4067, 0.0742, 0.1118], ["H", "2i", 0.4235, 0.3481, 0.2401], ["H", "2i", 0.5342, 0.3913, 0.0966], ["Cu", "1a", 0, 0, 0], ["Zn", "1g", 0, 0.5, 0.5], ["C", "2i", 0.1054, 0.8215, 0.4388], ["C", "2i", 0.1515, 0.986, 0.3973], ["C", "2i", 0.2054, 0.3695, 0.0368], ["C", "2i", 0.2575, 0.8635, 0.5987], ["C", "2i", 0.3434, 0.1263, 0.5329], ["C", "2i", 0.3866, 0.3172, 0.112], ["C", "2i", 0.4074, 0.0522, 0.6596], ["O", "2i", 0.0403, 0.3326, 0.6401], ["O", "2i", 0.0504, 0.0098, 0.2772], ["O", "2i", 0.2018, 0.4443, 0.392], ["O", "2i", 0.2505, 0.7497, 0.6682], ["O", "2i", 0.43, 0.2842, 0.5379], ["O", "2i", 0.4454, 0.8664, 0.2065]], "relaxed_in": "r²SCAN+rVV10", "starting_structure": "a measured one from the Crystallography Open Database"}, "ground_state": {"method": "r²SCAN+rVV10", "program": "dft", "energy_above_hull_meV_per_atom": 200}, "notes_on_the_results": {"notes": ["The magnetic order is undecided, since the lowest states are too close to rank with confidence. One of them has opposed spins and no net moment, and the values are for another. The spins lie 7.0 Å or more apart and hardly couple, so they would be paramagnetic at all but the lowest temperatures.", "This is the lowest state found from nine collinear starts. With the full k-points, and relaxed only where that promised a gain, the best other state, in which the share of Cu–Cu pairs that are opposed is all at 7.04 Å, none at 8.31 Å and none at 9.23 Å, lies within 0.1 meV per Cu of it."]}}